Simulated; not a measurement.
{"formula": "K3Y2NpS6", "space_group": "C2/m", "property": "effective masses", "method": {"name": "r²SCAN+rVV10 without spin–orbit coupling or phonons, as the bare bands' conductivity masses, averaged over each edge's carriers at 300 K", "program": "The DFT code and BoltzTraP2 26.3.1"}, "notes": ["A carrier's mass is the harmonic mean over directions.", "The distance to the next band is the least at one k-point, among the states within 0.1 eV of the edge.", "The masses are averaged over magnetic domains.", "The moments are held in their order, which a real crystal may have lost at 300 K. Another order, even of nearly the same energy, can halve or double a heavy mass.", "In reality an actinide's 5f bands are much changed by spin–orbit coupling and by correlation, which are left out, so the figures for any edge that is made of them are only a rough guide.", "The remaining notes are on the crystal's structure and ground state.", "A partly filled 5f shell has several states in r²SCAN, and a calculation can end in one that is up to 0.1 eV per atom above the lowest, with another gap and another ranking of the magnetic orders.", "The ground state's moments on neptunium are the spins alone, without the orbital moments that spin–orbit coupling brings. The real moments on neptunium, and their order, may be quite different, or they may vanish.", "r²SCAN puts the filled 5f levels of neptunium too high and the empty ones too low, so the real gap may be much wider than r²SCAN's.", "r²SCAN+rVV10 can choose the wrong magnetic order, or give one to a crystal that really has none."], "caution": "Some of these results are doubtful; see the notes after them.", "values": {"electron_mass_mₑ": 0.61, "electron_masses_by_direction_mₑ": {"at 3° from a": 0.55, "along b": 0.56, "at 3° from the normal to the ab plane": 0.74}, "electron_density_of_states_mass_mₑ": 1.4, "effective_density_of_conduction_states_at_300_K_per_cm3": 4.2e+19, "distance_to_the_next_conduction_band_of_its_spin_eV": 0.24, "hole_mass_mₑ": 9.4, "hole_masses_by_direction_mₑ": {"along b": 4.6, "at 4° from a": 13, "at 4° from the normal to the ab plane": 42}, "hole_density_of_states_mass_mₑ": 7.7, "effective_density_of_valence_states_at_300_K_per_cm3": 5.3e+20, "distance_to_the_next_valence_band_of_its_spin_eV": 0.01}, "structure": {"cell": {"a": 7.049, "b": 12.194, "c": 7.639, "beta": 107.84}, "sites": [["K", "2a", 0, 0, 0], ["K", "4g", 0, 0.3338, 0], ["Y", "4h", 0, 0.1662, 0.5], ["Np", "2d", 0, 0.5, 0.5], ["S", "4i", 0.2289, 0, 0.7059], ["S", "8j", 0.2389, 0.3304, 0.7058]], "relaxed_in": "r²SCAN+rVV10", "starting_structure": "a calculated one from the Alexandria database"}, "ground_state": {"method": "r²SCAN+rVV10", "program": "dft", "energy_above_hull_meV_per_atom": 2, "magnetic_order": "antiferromagnetic"}, "notes_on_the_results": {"notes": ["The gap of these bands, 1.05 eV, is well under HSE06's, 2.04, so their edges may be other states than the real ones, or have other shapes.", "The magnetic cell is twice as large as the crystal's primitive cell. That folds the bands, so the next band can be the same one, brought from another wavevector."], "on_the_method": {"known_error": "We have no test on magnets or on bands as narrow as its holes', whose masses depend strongly on the functional, and whose real carriers often hop as small polarons."}}, "run_times": {"this_property": ["r²SCAN+rVV10 single point with band energies, 6 runs (24 atoms, 90 k-points, spin-polarised): from 10 min (bands at 264 k-points) to 23 min (bands at 291 k-points) on 16 vCPUs, summing to 1.9 h.", "BoltzTraP2, band interpolation and Boltzmann transport (24 atoms, 14 bands, 748 irreducible k-points): 33 s on 4 vCPUs (Intel Xeon).", "Together these used 30 vCPU-hours."]}}